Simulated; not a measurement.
{"step": "Ge• + HCl → Ge–Cl + H", "site": "a dangling bond on Ge, backed by two Ge and one O", "place": "0.9 Å into the Ge from interface 1, the upper (001) face of Ge under Al₂O₃", "stack": "Al₂O₃ on Ge(001)", "series": ["a molecule that passivates one dangling bond and frees an H atom (at H102, a dangling bond on Ge, backed by two Ge and one O) in a stack of Al₂O₃ on Ge(001), by the molecule", "the step X• + HCl → X–Cl + H (X is the site's own atom), at the dangling bonds in a stack of Al₂O₃ on Ge(001)"], "model": "The clean cell has 242 atoms and is 11.4 × 11.4 Å in the plane. It repeats 17 Å of Ge and 13 Å of amorphous Al₂O₃, with no vacuum. The cell is a periodic stack of 17 Å of Ge(001), at its own r²SCAN lattice in the plane, and 13 Å of amorphous Al₂O₃, of about 3.1 g/cm³. The channel's two faces have 25 Ge–O and 4 Ge–H bonds, and 2 Ge–Ge between their own atoms. The film has just enough oxygen to close every shell. The learned potentials NEP89 and PET-MAD melted the film and cooled it over about 140 ps, with restraints that kept the faces' chosen bonds, the layers and a small dipole, and kept it from crystallising. It was chosen from several such quenches for a clean gap and a weak field in the channel, in r²SCAN. r²SCAN made and undid 12 defects in it, to let it settle, and relaxed its atoms and its period. A real interface has many local structures, and this is only one model. ", "method": "Plane-wave PAW DFT in our DFT code, with waves that fade out about a cutoff of 510 eV and end at 561, the one k-point (¼, ¼, ¼) and 0.01 eV of Gaussian smearing. A model of springs sketched routes for this step, with its possible partners and the sides from which they meet. A learned potential followed those, and proposed 2 routes. The meta-GGA r²SCAN took a single point at each one's top, and relaxed the ends of each, with all atoms free in a fixed lattice. It ran a climbing-image nudged elastic band of five inner images on 1 of them. The screened hybrid HSE06 then relaxed that route's ends and band again. The values in the double range-separated hybrid HISS and the long-range corrected hybrid LC-ωPBE are single points on HSE06's structures. The values in r²SCAN+rVV10 and the GGA RPBE are single points on r²SCAN's structures. The periodic images of each stage's fitted dipole are removed by this study's own model of layered dielectrics. Every functional's start, top and end were solved with a search for lower electronic states. This is one step at one site of one model, and another mechanism can be lower. The energies have no vibrations, tunnelling or temperature.", "known_errors": "Against 10 measured activation energies of H₂'s reaction with dangling bonds and of the H's loss, with zero-point terms, HSE06 was 0.35 eV off on average (16% of their size). That missed our marks, but beat predicting no change between like cases. The others' mean misses were: HISS 0.36 eV (17%), r²SCAN 0.39 eV (18%). At the Si and Ge of a channel, its barriers counted from H₂ in the gas were on average 0.33 eV too low (21%), and its energies to free an H atom 0.48 eV too high (18%). Some of the measured barriers count from H₂ dissolved in the oxide, which could move that first error by 0.1 eV (6%) either way. Those are all in Si, SiGe, SiC or SiO₂, and no other material's, passivant's or step's energy was checked. In 162 cases drawn at random, a wider search from another seed found a top over 0.1 eV lower in r²SCAN for 11, by up to 1.05 eV (65% of its barrier). In 124 cases, VASP's r²SCAN barrier on the same structures differed by 0.01 eV on average (0.9%). A site alone was relaxed once from the clean stack's structure, with no search for lower forms. ", "notes": ["In HSE06 and r²SCAN the H that is given off ends bonded to Ge86, and not as a free atom.", "In r²SCAN, r²SCAN+rVV10 and RPBE the end has an electron in the stack's own bands, or on atoms further from the site. Its energy then may depend on this thin cell, so no barrier or reaction energy uses it."], "conventions": "The reaction energy is the end's less the start's. Each is this route's own local minimum, with the reactants or the products side by side, and their lowest form can lie well under it. Atoms keep their numbers in the clean stack, but for added ones and the site's own H, which follow those, and z runs across the layers. Each near atom is given in one periodic image, so a bond may cross the cell's edge. An IAO charge is an atom's charge in our DFT code's intrinsic atomic orbitals.", "bonds_in_HSE06": {"broken": ["Ge86–Ge94", "Cl243–H244"], "formed": ["Ge86–H244", "Ge91–Cl243"]}, "barrier_eV": {"HSE06": 0.23, "HISS": 0.3, "LC-ωPBE": 0.33, "r²SCAN": 0.24, "r²SCAN+rVV10": 0.25, "RPBE": 0.18}, "reverse_barrier_eV": {"HSE06": 1.19, "HISS": 1.35, "LC-ωPBE": 1.23}, "reaction_energy_eV": {"HSE06": -0.96, "HISS": -1.04, "LC-ωPBE": -0.9}, "eV over the neutral dangling bond alone and HCl in the gas": {"start": {"HSE06": 0.72, "HISS": 0.65, "LC-ωPBE": 0.6, "r²SCAN": 0.44, "r²SCAN+rVV10": 0.1, "RPBE": 1.27}, "top": {"HSE06": 0.95, "HISS": 0.95, "LC-ωPBE": 0.93, "r²SCAN": 0.68, "r²SCAN+rVV10": 0.35, "RPBE": 1.45}, "end": {"HSE06": -0.24, "HISS": -0.39, "LC-ωPBE": -0.3}}, "eV over the neutral passivated site alone and a free H atom": {"start": {"HSE06": -0.62, "HISS": -0.59, "LC-ωPBE": -0.56, "r²SCAN": -0.78, "r²SCAN+rVV10": -0.86, "RPBE": -0.59}, "top": {"HSE06": -0.39, "HISS": -0.28, "LC-ωPBE": -0.23, "r²SCAN": -0.54, "r²SCAN+rVV10": -0.61, "RPBE": -0.42}, "end": {"HSE06": -1.58, "HISS": -1.63, "LC-ωPBE": -1.46}}, "reaction_energy_between_the_separated_parts_eV": {"HSE06": 1.34, "HISS": 1.24, "LC-ωPBE": 1.16, "r²SCAN": 1.22, "r²SCAN+rVV10": 0.96, "RPBE": 1.87}, "agreement_of_the_functionals": {"spread_of_the_barrier": "0.15 eV, or 65% of HSE06's barrier", "all_give_the_reaction_energy_one_sign": true}, "paths": {"HSE06": {"distance_along_it_angstrom": [0.0, 0.95, 2.1, 3.21, 4.11, 4.61, 4.73], "uncorrected_energy_eV": [0.0, 0.11, 0.23, -0.51, -0.87, -0.96, -0.96], "lengths_angstrom": {"Ge86–Ge94": [2.67, 2.74, 2.94, 3.36, 3.37, 3.43, 3.43], "Ge86–H244": [3.55, 2.8, 2.0, 1.54, 1.55, 1.55, 1.55], "Ge91–Cl243": [3.12, 3.06, 2.69, 2.37, 2.2, 2.19, 2.19], "Cl243–H244": [1.29, 1.29, 1.44, 2.48, 2.76, 2.84, 2.85]}}, "r²SCAN": {"distance_along_it_angstrom": [0.0, 1.01, 2.02, 2.86, 3.62, 4.42, 4.96], "uncorrected_energy_eV": [0.0, 0.14, 0.24, -0.34, -0.51, -0.9, -0.97], "lengths_angstrom": {"Ge86–Ge94": [2.67, 2.74, 2.9, 3.22, 3.41, 3.37, 3.4], "Ge86–H244": [3.57, 2.78, 2.05, 1.56, 1.54, 1.55, 1.55], "Ge91–Cl243": [3.15, 3.06, 2.74, 2.44, 2.36, 2.21, 2.2], "Cl243–H244": [1.3, 1.3, 1.44, 2.25, 2.64, 2.82, 2.84]}}}, "hydrogen's_vibrations_in_r²SCAN": {"moving_atoms_with_all_others_held": ["H244"], "harmonic_modes_per_cm": {"start": [445, 521, 2639], "top": [694, 756, 1003], "end": [546, 590, 1941]}, "note": "The top's unstable mode needs atoms that are held here, so it isn't among these, and the top's zero-point term keeps a mode too many.", "zero_point_energy_to_add_eV": {"barrier": {"H": -0.071, "D": -0.051}, "reverse_barrier": {"H": -0.039, "D": -0.027}, "reaction_energy": {"H": -0.033, "D": -0.023}}}, "rates": {"about": "Estimates as (kT/h) exp(−barrier/kT), with any zero-point term above, and with no entropy or tunnelling. They are for atoms that already lie as at that end, so the supply of a reactant isn't in them. A barrier under 0.15 eV has none, nor has a path with no top between its ends, or an end that is held or that lies over a dip. The isotope ratio is from the harmonic partition functions of the modes above. An error of 0.1 eV is a factor of 18 at 125 °C, and of 6 at 400 °C.", "forward at 125 °C": {"log10_per_second": {"HSE06": 10.9, "HISS": 10.0, "LC-ωPBE": 9.6, "r²SCAN": 10.8, "r²SCAN+rVV10": 10.7}, "spread_in_decades": 1.3, "rate_over_that_with_D_for_every_moving_H": 2.0}, "forward at 400 °C": {"log10_per_second": {"HSE06": 12.0, "HISS": 11.4, "LC-ωPBE": 11.2, "r²SCAN": 11.9, "r²SCAN+rVV10": 11.8}, "spread_in_decades": 0.8, "rate_over_that_with_D_for_every_moving_H": 1.4}, "reverse at 125 °C": {"log10_per_second": {"HSE06": -1.7, "HISS": -3.7, "LC-ωPBE": -2.2}, "spread_in_decades": 2.0, "rate_over_that_with_D_for_every_moving_H": 1.4}, "reverse at 400 °C": {"log10_per_second": {"HSE06": 4.5, "HISS": 3.3, "LC-ωPBE": 4.2}, "spread_in_decades": 1.2, "rate_over_that_with_D_for_every_moving_H": 1.2}}, "electrons_in_HSE06": {"gap of Ge, eV": 0.67, "start": {"iao_charges": {"Cl243": -0.08, "H244": 0.23, "Ge91": 0.39}, "hirshfeld_spins": {"Ge91": 0.46, "Ge81": 0.08}, "localised orbitals over the valence edge of Ge": [{"eV": -0.51, "spin": "up", "filling": 1.0, "largest_shares": {"Ge91": 0.21, "Ge81": 0.05, "Ge88": 0.04, "Ge86": 0.03}}, {"eV": 0.79, "spin": "down", "filling": 0.0, "largest_shares": {"Ge91": 0.29, "Ge81": 0.08, "Ge88": 0.05}}]}, "top": {"iao_charges": {"Cl243": -0.13, "H244": 0.14, "Ge91": 0.4}, "hirshfeld_spins": {"Ge91": 0.4, "Cl243": 0.09, "O99": 0.07, "Al133": 0.06}, "localised orbitals over the valence edge of Ge": [{"eV": -0.29, "spin": "up", "filling": 1.0, "largest_shares": {"Ge91": 0.16, "Cl243": 0.04, "Ge88": 0.03, "O99": 0.03}}, {"eV": -0.26, "spin": "up", "filling": 1.0, "largest_shares": {"Ge91": 0.15, "Cl243": 0.04, "Ge81": 0.04, "O99": 0.03}}, {"eV": 1.05, "spin": "down", "filling": 0.0, "largest_shares": {"Ge91": 0.17, "Cl243": 0.03, "Ge81": 0.03, "Ge88": 0.03}}]}, "end": {"iao_charges": {"Cl243": -0.24, "H244": -0.09, "Ge91": 0.64}, "hirshfeld_spins": {"Ge89": 0.13, "Ge83": 0.09, "Ge86": 0.07, "Ge75": 0.06}, "localised orbitals over the valence edge of Ge": [{"eV": 0.53, "spin": "up", "filling": 1.0, "largest_shares": {"Ge89": 0.11, "Ge83": 0.09, "Ge86": 0.07, "Ge75": 0.06}}]}}, "ends_in_HSE06": {"start": [{"atom": "Cl243", "bonds_angstrom": {"H244": 1.295}}, {"atom": "H244", "bonds_angstrom": {"Cl243": 1.295}}, {"atom": "Ge91", "bonds_angstrom": {"O99": 1.885, "Ge81": 2.432, "Ge88": 2.438}, "bond_angles_degrees": [106.3, 110.1, 119.1]}], "end": [{"atom": "Cl243", "bonds_angstrom": {"Ge91": 2.193}}, {"atom": "H244", "bonds_angstrom": {"Ge86": 1.554}}, {"atom": "Ge91", "bonds_angstrom": {"O99": 1.863, "Cl243": 2.193, "Ge88": 2.401, "Ge81": 2.416}, "bond_angles_degrees": [96.8, 103.3, 106.6, 106.9, 110.6, 129.7]}]}, "near_atoms_in_HSE06_angstrom": {"start": {"H244": [0.1, 0.79, 1.51], "Cl243": [-0.73, 1.73, 1.18], "Ge86": [0.21, -1.74, -0.99], "Ge94": [-2.03, -0.94, 0.23], "O105": [-1.22, -1.15, 1.91], "Ge85": [-2.5, 0.91, -1.38], "O223": [1.47, -0.27, 2.78], "Ge73": [1.64, -0.51, -2.68], "Ge91": [1.93, 2.54, -0.24], "Al199": [-0.05, -1.18, 3.4], "Ge89": [2.02, -2.93, 0.42], "Ge81": [3.26, 0.93, -1.5], "O131": [-3.54, -0.27, 1.25], "Ge88": [0.31, 3.92, -1.42], "Al161": [1.31, 1.21, 3.92], "Ge78": [-0.96, -3.2, -2.73], "O182": [0.93, 2.86, 3.25], "O198": [3.15, 1.72, 2.67], "Ge95": [-3.66, 2.68, -0.16], "O134": [-0.12, 0.35, 4.54], "O98": [-2.5, 3.92, 0.51], "Ge93": [-3.48, -2.92, -0.17], "Al133": [2.5, 3.41, 2.46], "O99": [3.06, 3.73, 0.69], "O130": [-1.74, 4.19, 3.25], "Ge76": [4.62, 2.42, -2.89], "Ge92": [4.28, 5.03, 0.01]}, "top, those over 0.1 Å from the start": {"H244": [0.0, 0.0, 0.0], "Cl243": [-0.18, 1.25, 0.7], "Ge86": [0.32, -1.7, -1.0], "Ge94": [-2.21, -0.95, 0.29], "O223": [1.49, -0.37, 2.85], "O99": [3.21, 3.75, 0.68]}, "end, those over 0.1 Å from the start": {"H244": [-0.35, -1.01, -0.57], "Cl243": [0.52, 1.41, 0.65], "Ge86": [0.59, -2.04, -1.25], "Ge94": [-2.2, -0.82, 0.33], "O105": [-1.27, -1.03, 1.92], "O223": [1.5, -0.34, 2.95], "Ge73": [1.79, -0.5, -2.8], "Ge91": [1.93, 2.59, -0.54], "Ge89": [2.23, -2.96, 0.51], "Ge81": [3.35, 0.92, -1.54], "O131": [-3.62, -0.21, 1.29], "Ge88": [0.3, 4.04, -1.55], "Ge78": [-0.96, -3.23, -2.83], "Al133": [2.39, 3.37, 2.45], "O99": [2.9, 3.63, 0.67]}}, "run_times": ["r²SCAN relaxation in our DFT code (242 atoms): 102 s on 16 vCPUs (AMD EPYC).", "r²SCAN single point with a search for lower states in our DFT code, 6 runs (241 to 243 atoms): 150 to 601 s each on 16 vCPUs (AMD EPYC, Intel Xeon).", "sketches of the reaction's routes from a model of springs: 5 s on 2 vCPUs (AMD EPYC).", "searches for saddles and their ends with a learned potential, and not DFT (243 atoms): 34 s on one shared H100.", "r²SCAN single point in our DFT code, 2 runs (243 atoms): 156 to 412 s each on 16 vCPUs (Intel Xeon, Intel Xeon 6975P-C).", "r²SCAN relaxation of a reaction's end in our DFT code, 7 runs (241 to 243 atoms): 172 to 671 s each on 16 vCPUs (AMD EPYC, Intel Xeon).", "r²SCAN elastic band in our DFT code (243 atoms): 3,275 s on 32 vCPUs (Intel Xeon).", "HSE06 relaxation in our DFT code (242 atoms): 231 s on 32 vCPUs (AMD EPYC).", "HSE06 single point with a search for lower states in our DFT code, 2 runs (241 to 242 atoms): 46 to 51 s each on one H100.", "HSE06 relaxation of a reaction's end in our DFT code, 4 runs (241 to 243 atoms): 241 to 1,016 s each on 32 vCPUs (AMD EPYC, Intel Xeon).", "HSE06 elastic band in our DFT code (243 atoms): 368 s on one H100.", "HSE06 single point with a search for lower states in our DFT code, 4 runs (242 to 243 atoms): 836 to 1,705 s each on 32 vCPUs (AMD EPYC, Intel Xeon).", "HISS single point with a search for lower states in our DFT code, 4 runs (242 to 243 atoms): 1,189 to 2,489 s each on 32 vCPUs (AMD EPYC, Intel Xeon).", "HISS single point with a search for lower states in our DFT code (242 atoms): 83 s on one H200.", "HISS single point with a search for lower states in our DFT code (241 atoms): 61 s on one H100.", "RPBE single point with a search for lower states in our DFT code, 6 runs (241 to 243 atoms): 222 to 409 s each on 16 vCPUs (AMD EPYC, Intel Xeon).", "r²SCAN+rVV10 single point with a search for lower states in our DFT code, 6 runs (241 to 243 atoms): 265 to 571 s each on 16 vCPUs (AMD EPYC, AMD EPYC 9755, Intel Xeon).", "LC-ωPBE single point with a search for lower states in our DFT code, 5 runs (242 to 243 atoms): 2,041 to 7,339 s each on 32 vCPUs (AMD EPYC, Intel Xeon).", "LC-ωPBE single point with a search for lower states in our DFT code (241 atoms): 98 s on one H100.", "r²SCAN displacements of hydrogen in our DFT code, 3 runs (243 atoms): 801 to 1,075 s each on 16 vCPUs (Intel Xeon)."]}